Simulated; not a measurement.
{"formula": "MnP2O8", "space_group": "C2/c", "property": "effective masses", "method": {"name": "r²SCAN+U without spin–orbit coupling or phonons, as the bare bands' conductivity masses, averaged over each edge's carriers at 300 K", "program": "The DFT code and BoltzTraP2 26.3.1"}, "notes": ["A carrier's mass is the harmonic mean over directions.", "The distance to the next band is the least at one k-point, among the states within 0.1 eV of the edge.", "The masses are averaged over magnetic domains.", "The moments are held in their order, which a real crystal may have lost at 300 K. Another order, even of nearly the same energy, can halve or double a heavy mass.", "Values are capped at 50 mₑ. A heavier mass is only rough, and the interpolation's noise can make it far too light.", "These masses can depend strongly on the U, and with the same U two codes differed by a quarter in one of our tests. Real carriers in such a crystal may hop as small polarons, which are left out.", "The remaining notes are on the crystal's structure and ground state.", "In our tests on oxides, the gap in r²SCAN with a U missed measured ones by 0.5 eV on average, and was about as often too wide as too narrow.", "r²SCAN+U can choose the wrong magnetic order, or give one to a crystal that really has none."], "caution": "Some of these results are doubtful; see the notes after them.", "structure": {"cell": {"a": 8.866, "b": 4.782, "c": 13.484, "beta": 107.4}, "sites": [["Mn", "4a", 0, 0, 0], ["P", "8f", 0.126, 0.4638, 0.3907], ["O", "8f", 0.0275, 0.2004, 0.3862], ["O", "8f", 0.0865, 0.4229, 0.7725], ["O", "8f", 0.0929, 0.3147, 0.9608], ["O", "8f", 0.2, 0.1099, 0.5863]], "relaxed_in": "r²SCAN+U (U = 1.7 eV on Mn)", "starting_structure": "a calculated one from the Alexandria database"}, "values": {"electron_mass_mₑ": 6.6, "electron_masses_by_direction_mₑ": {"along a": 3.6, "along b": 5.7, "normal to the ab plane": "over 50"}, "electron_density_of_states_mass_mₑ": 5.2, "effective_density_of_conduction_states_at_300_K_per_cm3": 2.9e+20, "distance_to_the_next_conduction_band_of_its_spin_eV": 0.01, "hole_mass_mₑ": 14, "hole_masses_by_direction_mₑ": {"at 12° from c": 8.8, "along b": 18, "at 12° from the normal to the bc plane": 20}, "hole_density_of_states_mass_mₑ": 14, "effective_density_of_valence_states_at_300_K_per_cm3": 1.4e+21, "distance_to_the_next_valence_band_of_its_spin_eV": 0.0}, "ground_state": {"method": "r²SCAN+U", "program": "dft", "energy_above_hull_meV_per_atom": 128, "magnetic_order": "antiferromagnetic"}, "notes_on_the_results": {"notes": ["Electrons: 3.64 mₑ along a, 5.70 along b and 210 normal to the ab plane, with a harmonic mean of 6.59. Their density-of-states mass, with all bands and valleys, is 5.17 mₑ. At the edge's own wavevector, the next band of its spin lies 0.11 eV higher. Among the states within 0.1 eV of the edge, that vertical distance falls to about 0.01 eV.", "The magnetic cell is twice as large as the crystal's primitive cell. That folds the bands, so the next band can be the same one, brought from another wavevector."], "on_the_method": {"known_error": "We have no test on magnets or on bands as narrow as its electrons' and holes', whose masses depend strongly on the functional and the U, and whose real carriers often hop as small polarons."}}, "run_times": {"this_property": ["r²SCAN+U single point with band energies, 6 runs (44 atoms, 96 k-points, spin-polarised): from 68 s (bands at 1 k-point) to 4.6 min (bands at 320 k-points) on 16 vCPUs (AMD EPYC), summing to 17 min.", "BoltzTraP2, band interpolation and Boltzmann transport (44 atoms, 28 bands, 524 irreducible k-points): 12 s on 4 vCPUs (AMD EPYC).", "Together these used 4.6 vCPU-hours."]}}